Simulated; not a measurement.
{"formula": "TlIn3Br8", "space_group": "C2/m", "property": "band gap", "method": {"name": "HSE06, without phonons or spin–orbit coupling, but for the values that name the coupling", "program": "dft", "known_error": "In our tests on 31 oxides and halides of Zn, Cd, Ga, In, Ge, Sn or Sb, HSE06's gap was nearly always narrower than the measured one, by 0.55 eV on average."}, "notes": ["HSE06's band edges were sought on its k-mesh, at points where the ground state's bands lie at or near their edges, and where its own levels pointed to a narrower gap. So a place that symmetry doesn't fix is usually taken from those bands, and is only rough.", "The change that spin–orbit coupling makes to the gap is from HSE06 made self-consistent with it.", "In our tests on five halides of Tl or Pb, HSE06's gap with the coupling was 0.4 to 1.0 eV narrower than the measured one.", "Coordinates of k are in the reciprocal axes of the conventional cell."], "caution": "The crystal's structure or ground state is in some doubt; see the notes after the results.", "structure": {"cell": {"a": 10.476, "b": 7.847, "c": 10.732, "beta": 89.94}, "sites": [["Tl", "2a", 0, 0, 0], ["In", "2c", 0, 0, 0.5], ["In", "4i", 0.4305, 0, 0.2506], ["Br", "4i", 0.314, 0, 0.4556], ["Br", "4i", 0.3165, 0, 0.0445], ["Br", "8j", 0.071, 0.2372, 0.251]], "relaxed_in": "r²SCAN+rVV10", "starting_structure": "a calculated one from the Alexandria database"}, "values": {"band_gap_eV": 3.34, "gap_type": "indirect, but nearly direct", "valence_top_at": "near k = (0.35, 0.25, −0.19)", "conduction_bottom_at": "near k = (0.34, 0, −0.03)", "least_direct_gap_eV": 3.35, "least_direct_gap_at": "near k = (0.33, 0, −0.17)", "band_gap_with_spin_orbit_eV": 3.3, "least_direct_gap_with_spin_orbit_eV": 3.31}, "ground_state": {"method": "r²SCAN+rVV10", "program": "dft", "energy_above_hull_meV_per_atom": 65, "band_gap_eV": 2.75, "band_gap_with_spin_orbit_eV": 2.72, "magnetic_order": "none"}, "notes_on_the_results": {"notes": ["At their nearest, the two edges' k-points lie 0.22 Å⁻¹ apart.", "The remaining notes are on the crystal's structure and ground state.", "The crystal's relaxation moved far from the starting structure."]}, "run_times": {"this_property": ["HSE06 single point with band energies, 2 runs (12 atoms): 24 s (30 k-points, bands at 6 k-points) and 27 s (16 k-points, bands at 3 k-points) on 16 vCPUs (Intel Xeon).", "HSE06+SOC single point with band energies (12 atoms, 16 k-points, bands at 3 k-points): 2.3 min on 32 vCPUs (Intel Xeon).", "Together these used 87 vCPU-minutes."]}}